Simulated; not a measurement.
{"formula": "MnNi", "space_group": "Pm-3m", "property": "plasma frequency and Fermi velocity", "method": {"name": "r²SCAN", "program": "The DFT code and BoltzTraP2 26.3.1", "known_error": "In our tests on 28 metals, its plasma frequencies missed the measured ones by 13% in the median and were mostly too high, most of all in the magnets Fe and FeSn, at 1.7 and 2.6 times the measured."}, "notes": ["BoltzTraP2 interpolated the bands from 1136 irreducible k-points. The sums over the Fermi surface are at 300 K, without spin–orbit coupling. The plasma frequency is Drude's, unscreened. All electrons are taken to have one mean free path λ, which isn't calculated. Correlations that make electrons heavier are left out.", "These are the figures of the magnetic order that is given, and can change much with that order.", "The remaining notes are on the crystal's structure and ground state.", "r²SCAN can give a metal moments that are too large, or that the real one lacks, and can choose the wrong order.", "r²SCAN's large moments on Mn made several metals' volumes over 5% too large in our tests."], "caution": "The crystal's structure or ground state is in some doubt; see the notes after the results.", "values": {"plasma_frequency_eV": 6.35, "rms_fermi_velocity_1e5_m_per_s": 6.18, "resistivity_times_mean_free_path_1e-16_ohm_m2": 9.95, "spin_polarisation_of_current_percent": 80}, "structure": {"cell": {"a": 2.921}, "sites": [["Mn", "1a", 0, 0, 0], ["Ni", "1b", 0.5, 0.5, 0.5]], "relaxed_in": "r²SCAN", "starting_structure": "a calculated one from the Alexandria database"}, "ground_state": {"method": "r²SCAN", "program": "dft", "energy_above_hull_meV_per_atom": 0, "magnetic_order": "ferromagnetic"}, "notes_on_the_results": {"notes": ["The mean plasma frequency is 6.03 eV for the majority spin and 1.99 eV for the minority spin, which add in squares. In these sums the two spins have 0.15 and 0.35 states per eV and atom, with root-mean-square velocities of 10.7 and 2.31 × 10⁵ m/s. With one relaxation time, the current's spin polarisation is 80%, in favour of the majority spin.", "The remaining notes are on the crystal's structure and ground state.", "The crystal's relaxation moved far from the starting structure.", "The crystal's relaxation began in space group Pmma with 4 atoms in the primitive cell, and ended within 0.03 Å of the higher symmetry of space group Pm-3m."]}, "run_times": {"this_property": ["r²SCAN single point with band energies, 2 runs (2 atoms, 8,192 k-points, spin-polarised): 61 s (bands at 432 k-points) and 72 s (bands at 320 k-points) on 4 vCPUs (Intel Xeon).", "r²SCAN single point with band energies (2 atoms, 8,192 k-points, bands at 1,136 k-points, spin-polarised): 12 s on 16 vCPUs (Intel Xeon).", "BoltzTraP2, band interpolation and Boltzmann transport, 2 runs (2 atoms, 4 bands): 13 s (432 irreducible k-points) and 16 s (1,136 irreducible k-points) on 4 vCPUs (AMD EPYC).", "Together these used 14 vCPU-minutes."]}}